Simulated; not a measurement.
{"formula": "MgGa2O4", "space_group": "P4_122", "property": "point defect", "of": {"defect": "interstitial Mg"}, "method": {"name": "r²SCAN supercell at one k-point, searched from several starting structures in PBEsol, corrected for its size, and set against HSE06's band edges", "program": "VASP 6.6.1, with our DFT code for the band edges and the permittivity, and pydefect 0.10.1 for the correction"}, "notes": ["Charges from +2 to 0 were calculated, in a supercell of 112 atoms whose images lie 11.7 Å apart. There, at one mean-value k-point, away from Γ, VASP relaxed seven defect structures with PBEsol, and then, with r²SCAN, the best at each charge that the defect held. A relaxation stops, often at its first step in the second functional, once it is predicted to gain under 4 meV more in the first or 8 meV in the second, and that gain is counted. One that runs out of steps may have up to 50 meV left. The size correction (after Kumagai and Oba) uses a static permittivity of 9.5 to 9.6 by axis.", "Only its likeliest places were calculated, so a lower one may have been missed. Only the nearest neighbours are listed, so longer bonds may be left out. HSE06 often makes so wide a gap too narrow, by a few tenths of an eV or, in the widest, by over 2 eV, so levels may lie further from one edge or both than is given, and one just inside the true gap may be missed. The edges' error also passes into the formation energies of charged states, and of those with a shallow or localised carrier.", "The remaining notes are on the crystal's structure and ground state.", "The gap in r²SCAN is typically 20 to 30% too narrow, by our tests."], "caution": "Some of these results are doubtful; see the notes after them.", "values": {"host_band_gap_eV": 4.76, "stable_charges": [2, 1], "further_charges_may_be_stable": true, "transition_levels": [{"charges": "+2/+1", "above_valence_band_eV": null, "below_conduction_band_eV": null}], "formation_energy_with_fermi_level_at_valence_band_top_eV": {"+2": -3.17, "+1": null}, "formation_energy_with_fermi_level_in_mid_gap_eV": 1.59, "growth_for_these_energies": {"favours_the_defect": "most", "chemical_potentials_from_elements_at_0_K_eV": {"Mg": -2.35}, "in_equilibrium_with": ["elemental Ga", "solid MgO from the Materials Project"]}, "opposite_growth": {"chemical_potentials_from_elements_at_0_K_eV": {"Mg": -5.21}, "in_equilibrium_with": ["O₂ gas at 1000 K and 1 bar", "solid Ga₂O₃ from the Materials Project"], "adds_to_formation_energy_eV": 2.87}, "unpaired_electrons": {"+2": 0, "+1": 1}}, "structure": {"cell": {"a": 5.849, "c": 8.264}, "sites": [["Mg", "4a", 0, 0.2448, 0], ["Ga", "4b", 0.5, 0.2427, 0], ["Ga", "4c", 0.2533, 0.2533, 0.375], ["O", "8d", 0.0106, 0.2579, 0.751], ["O", "8d", 0.258, 0.4865, 0.9899]], "relaxed_in": "r²SCAN", "starting_structure": "a calculated one from the Open Quantum Materials Database"}, "ground_state": {"method": "r²SCAN", "program": "our DFT code", "energy_above_hull_meV_per_atom": 0, "magnetic_order": "none"}, "notes_on_the_results": {"notes": ["Aligned by the mean electrostatic potential, HSE06's valence-band top lies 0.81 eV below r²SCAN's, and its conduction-band bottom 0.29 eV above r²SCAN's, whose gap is 3.66 eV with the supercell's settings. Unless it is said below, a deep level stays put while those edges move, so its depth changes by that edge's shift.", "It isn't known whether the defect can turn negative.", "At a charge of +2, it has 5 O at 1.84 to 2.19 Å, and one Ga atom has moved 1.4 Å away from it. At a charge of +1 the defect has the localised electron. 31% of its orbital is on one Ga, with 12% on another Ga and 31% in all on three O nearby. The first Ga's 5 bonds to O, of 1.83 to 2.21 Å, lengthen by between 0.00 and 0.33 Å.", "From its element at 0 K, whatever else that would form, it costs 2.34 eV less.", "The following capture's numbers are only for information, and aren't settled, since the energy of one of its two charges isn't. At a charge of +1 the defect can capture a hole from the valence-band top, which frees 4.06 eV. The atoms then move, by 3.1 amu^½ Å in mass-weighted distance, and give 1.76 eV to phonons, so the emission peaks at 2.30 eV. Of that relaxation, 0.41 eV is the correction for the cell's size, mostly for the ions' polarisation beyond it. The motion and its forces are only those within the cell. By the forces that set off that motion, the phonons' mean energy is 64 meV, and so the Huang–Rhys factor is 28. That makes the band 0.79 eV wide at half its height in the cold, and 0.86 eV at 300 K. The two states' parabolas cross 0.75 eV up, which is the classical barrier to capture without light. Any error in HSE06's gap passes into these energies.", "At a charge of +1 the electron is loosely trapped. In our tests such ones came out up to 1.1 eV deeper than in HSE06, so that charge's energy and levels aren't settled. Whether a charge more negative than +1 is stable isn't known, since that turns on an energy that this method can't give.", "These numbers aren't settled, and are only for information. With the Fermi level at the valence-band top, the formation energy came out at 0.89 eV at a charge of +1 and 5.60 eV or less at 0. A bound isn't a run's energy, but that of the next charge with a weakly bound carrier added. A localised carrier's energy is from an orbital of the distorted cell without it, and moves with its band edge from r²SCAN to HSE06. Counted from the valence-band top, the runs put the level (+2/+1) at 4.06 eV.", "O₂ is taken as no richer than at 1000 K and 1 bar, and all else is at 0 K. With the Fermi level less than 1.58 eV above the valence-band top its energy is below zero, so it would form until it had pushed the Fermi level back."], "on_the_method": {"known_error": "This sort of defect wasn't checked systematically, but donors' levels deeper than 0.1 eV were 0.4 eV from measured ones on average, and anion vacancies' 0.6 eV; formation energies were 0.5 eV off for Schottky and Frenkel pairs, nearly all in halides, and a like calculation of neutral oxygen vacancies was 0.8 eV off."}}, "run_times": {"this_property": ["Our DFT code, r²SCAN single point (28 atoms, 36 k-points): 18 s on 4 vCPUs (AMD EPYC).", "Our DFT code, HSE06 single point (28 atoms, 32 k-points): 75 s on 16 vCPUs (AMD EPYC).", "Our DFT code, r²SCAN single point with band energies (28 atoms, 64 k-points, bands at 4 k-points): 19 s on 4 vCPUs (Intel Xeon).", "Our DFT code, r²SCAN DFPT Γ-point phonons, permittivity and Born charges with their ground state (28 atoms, 36 k-points, further k-points of its own for the field's response): 76 s on 16 vCPUs (AMD EPYC).", "pydefect, finite-size charge corrections, 10 runs: 2 to 3 s each on 4 vCPUs (AMD EPYC), summing to 24 s.", "Its runs, timed or not, include those on the perfect crystal, and any on an element, but not those behind its hull of competing phases."]}}